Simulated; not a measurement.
{"formula": "AgRhTeO6", "space_group": "P-31c", "property": "dielectric response", "method": {"name": "PBEsol+U (U = 3.5 eV on Rh) perturbation theory, at 0 K", "program": "dft", "known_error": "In our tests of PBEsol on magnetic insulators, nearly all with a U, the electronic permittivity was typically 17% above the measured one (17 crystals, whose mean errors ran from 5 to 40%), and the static one typically 15% off, mostly too high, and at worst by about 43% (19, many measured at room temperature), but no tested crystal had a moment on a 4d or 5d metal."}, "notes": ["HSE06, or a U, can also open a gap in a crystal that is really a metal, and an insulator's response then doesn't apply to it.", "The remaining notes are on the crystal's structure and ground state.", "Without a U, r²SCAN can turn an insulating oxide or halide with moments into a metal.", "The magnetic orders were compared without spin–orbit coupling, which is strong on Rh, and can change which is lowest.", "r²SCAN can give a metal moments that are too large, or that the real one lacks, and can choose the wrong order."], "caution": "Some of these results are doubtful; see the notes after them.", "values": {"static_permittivity": null, "electronic_permittivity": null, "ionic_permittivity": null, "refractive_index": null, "principal_refractive_indices": null, "birefringence": null, "reflectance_below_the_gap": null, "electronic_polarisability_Å3_per_formula_unit": null, "static_permittivity_tensor": null, "electronic_permittivity_tensor": null, "born_charges_e": null, "infrared_active_frequencies_cm-1": null, "permittivity_that_each_adds": null, "other_optical_frequencies_cm-1": null, "highest_polar_longitudinal_frequency_cm-1": null}, "structure": {"cell": {"a": 5.178, "c": 9.551}, "sites": [["Ag", "2b", 0, 0, 0], ["Rh", "2c", "1/3", "2/3", 0.25], ["Te", "2d", "2/3", "1/3", 0.25], ["O", "12i", 0.0029, 0.372, 0.6371]], "relaxed_in": "r²SCAN", "starting_structure": "a calculated one from the Alexandria database"}, "ground_state": {"method": "r²SCAN", "program": "dft", "energy_above_hull_meV_per_atom": 40, "magnetic_order": "antiferromagnetic"}, "notes_on_the_results": {"notes": ["No permittivity is given. In r²SCAN the gap is under 0.3 eV, so the crystal was relaxed again in PBEsol+U, with a U of 3.5 eV on Rh. These results are for that crystal, and the structure that is given is the one from which it began. The new cell is 2.6% smaller, with the space group C2/c. Any axes, sites and symmetries in these results are that group's. In PBEsol+U the crystal has no gap, so it screens a steady field completely.", "The crystal has no gap in r²SCAN, and a separate run found one of 0.36 eV in HSE06. That gap is without spin–orbit coupling, which could narrow or close it.", "The remaining notes are on the crystal's structure and ground state.", "A distortion to a lower symmetry strains the crystal by up to 2.1% and shifts atoms by up to 0.05 Å, which is averaged out in the structure that is given."]}, "run_times": {"this_property": ["PBEsol+U single point (18 atoms, 42 k-points, spin-polarised): 24 s on 4 vCPUs (AMD EPYC).", "PBEsol+U single point (18 atoms, 500 k-points): 20 s on 16 vCPUs (AMD EPYC).", "PBEsol+U relaxation (18 atoms, 180 k-points, 9 steps): 25 s on 16 vCPUs (AMD EPYC).", "PBEsol+U single point with band energies, 3 runs (18 atoms, 500 k-points): from 16 s (bands at 30 k-points) to 25 s (bands at 306 k-points) on 16 vCPUs, summing to 64 s.", "Together these used 31 vCPU-minutes."]}}